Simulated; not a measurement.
{"film": "Ir", "face": "Ir(211)", "precursor": "Ir(C2H4)2(acac)", "co_reactants": ["SiH4"], "abbreviations": {"Hacac": "acetylacetone (enol), C5H8O2", "acac": "acetylacetonate, C5H7O2"}, "about": "A calculated cycle of thermal atomic layer deposition (ALD), in growth on one face of the film itself, so it says nothing of nucleation on another material. Its values are calculated, and use a measurement only where they say so. The precursor and the process may never have been tried, and volatility wasn't calculated. * marks an adsorbed species, (g) a gas and (s) a solid. Formulas show which atoms are joined, and no multiple bonds.", "caveat": "In rev-vdW-DF2's tests of this slab with Cl, CO and an adatom, a finer k-mesh than the energies' moved an energy of adsorption by up to 0.008 eV (0.4%), a wider cell (where the site was the same) by 0.009 eV (0.5%), and more held layers by 0.02 eV (1.2%), where the percentages are of those energies' mean size.", "series": ["Thermal ALD on Ir(211) with SiH4, in which the metal's precursor changes", "Thermal ALD on Ir(211) from Ir(C2H4)2(acac), in which the co-reactant changes", "Thermal ALD from Ir(C2H4)2(acac) and SiH4, in which the film or its face changes"], "conditions": "Ir(C2H4)2(acac) at 10 Pa for 2 s, then SiH4 at 100 Pa for 10 s, each followed by 5 s in vacuum.", "method": {"slab": "The slab was cut from the crystal at rev-vdW-DF2's lattice (a = 3.859 Å), and is 8.5 Å thick, with its lowest 50% of atoms held. It has (111) terraces three atoms wide, between (100) steps.", "dft": "Plane-wave PAW DFT in our DFT code. Each adsorbed fragment and each step was calculated alone on a slab about 11 to 14 Å wide. Learned potentials proposed poses and paths, and rev-vdW-DF2 gave the structures and the adsorbates' harmonic vibrations. r²SCAN+rVV10, optB88-vdW and RPBE are single points on those. optB88-vdW is close kin to rev-vdW-DF2, so their agreement shows little. RPBE has no dispersion, and can leave a molecule unbound on those structures, which acts as a false barrier to its landing, so its kinetics means little for bulky precursors.", "network": "The steps were listed by rule: the loss of each ligand, the scissions of small fragments, chosen transfers of H and of ligands, and the ways to volatile products. A step outside that list may be faster. A metal complex or silane that any of our cycles doses is taken only in the pose in which it lands, even where a step makes it on the face. Some have a form that is lower by 0.2 to about 2 eV, so such a step can be far too slow. A larger ligand breaks down only by the one or two routes that a rough search with the learned potential PET-MAD found easiest, and takes H in one order. That choice matters: for one Ru precursor, adding other cycles' carbon fragments cut the growth 7 to 600 times, and the precursor's own deposition thousands of times.", "rates": "Harmonic transition-state theory, on the adsorbates' own modes less a saddle's lowest, with those under 50 cm⁻¹ raised to that, and ideal gases with their full entropy. There's no tunnelling, and equivalent paths count once. Diffusion and a molecule's landing in its adsorbed state are assumed to have no barrier. An atom joins or leaves a solid, with no barrier, as a bare adatom. On a flat face a lone one usually lies well above the solid, so the last ligand may leave more easily at a real step or island. A metal atom can also do so with one of the face's O, as at a kink, and in a further run with one halogen. Either can give etching, which may or may not be real. Where DFT's layers of a compound film's own elements, or of Al or Zn, gather into islands, atoms also pass straight between those and the solids, which can speed etching as well as growth, though a step's values are a lone adatom's. Other atoms first have to leave theirs.", "simulation": "Our own mean-field rate equations, with 15 sites a nm² and nothing fitted to measurements, ran from the clean face for up to 100 cycles. Residues can go on building up for thousands, so even a growth that isn't marked as still changing may later fall, or stop. By-products never return, one with a metal, Si or B but no C or H leaves no faster than its vapour pressure in that functional allows (where it isn't also a reactant, and the calculated solids and 100 Pa of O2 can make it up; RPBE's is often many powers of ten above the others', and can give false etching), and the face keeps its structure. In a cycle, residues stay on top and block the face, and a solid that their chemical potentials favour is only noted. The precursor was also run by itself, on the steps that all its cycles on this face share, and once more with its metal's carbides, nitrides, oxides and phosphides free to grow and one atomic layer of the film within reach. Any carbon of its own can also become graphite, with no barrier, in a third such run, and in no other. In those three its own O, and its N except on a nitride, are crowded as its other fragments are. No other solid has a surface of its own, so the model can miss the growth of an oxide that ends a real window. The cycles ended sooner only where they repeated exactly, or were very slow to integrate. Any others are marked as still changing if their deposit varied by over 5% plus 0.005 atoms a nm² in the last 30, unless they swing. A swing's mean can depend on the time steps. Si or B that nothing takes up stays adsorbed, so its dose limits itself by assumption. Bare foreign adatoms that are under 1e-20 a site name no solid, unless the face also holds islands of them, or bare carbon chains.", "crowding": "A fragment's binding weakens as in DFT's layers of it, or of one with the same two or more atoms other than H, and steeply beyond the densest, which a small cell can make too sharp for a large ligand. Any other, and NH3, is raised by the layer's spreading pressure times its van der Waals footprint, and if it's volatile by at most its binding. Any attraction in DFT's layers is left out, unless single atoms gather into islands. A gas with a calculated vapour pressure counts as volatile above 1e-4 Pa, a sharp switch that can itself start or stop the growth. Only this cycle's own layers lend their curves, so another cycle on this face may crowd the same fragment differently. A molecule that may lie on top of the layer takes almost no room, so one that evaporates slowly can pile up past a layer. A metal complex's saddle is raised as its reactants are, and any other by the mean of its two sides. There are no hydrogen bonds between unlike species, so NH3 and H2O are hindered too much. In 5678 of our rev-vdW-DF2 calculations of a fragment or a saddle in a layer of another, made after this rule was chosen, the mean rise was 0.52 eV, and 0.80 eV by this rule, whose mean error was 0.50 eV (77% of the rises' mean size). 40% of those layers were of O, CO, Cl or F, and 75% on pure metals. A full layer can jam, since a step's products need their whole size in it, which can give a false lack of growth. Growth can be very sensitive to those sizes: making one residue 7% smaller cut one cycle's a hundredfold, and giving fragments that differ only in H their own sizes, in place of one, moved some onsets by over 200 K, in several functionals alike. The model also assumes that H crowds only H, that bare metal atoms crowd only each other, that a co-reactant's own O, N, halogen, Si, B, Al or Zn species crowd only each other (but for O beside a halide or oxide precursor), and that all the rest crowd each other. In DFT's layers those groups do crowd each other. The assumption stands in for a real layer's defects and for reactions on top of it, so the groups' amounts can add up to more than a real face holds. One further run has a single group. Where a layer was calculated in two cells, and its lone fragment binds more strongly in the wider one than in the narrower, that gain is left out, as is any smaller repulsion."}, "checks_against_measurements": ["This model missed our pass mark against published processes (70% of each outcome right, and temperatures within 50 K, better than guessing their median and 75% in order). So did an earlier version, whose cases guided its changes. It ran at its own doses, on flat faces, and is fitted to no case, but wasn't built blind to any. Growth counted, self-limited or not, at any temperature that the paper tried, unless one foreign solid stayed favoured. The figures are rev-vdW-DF2's. Its new cases are too few for a pass. Of 6 processes that grew the metal, it grew it in 3, but all of those are just old cases with one more dose. In 6 that grew an oxide or a nitride, it grew no metal, but nothing else either. For 7 precursors, its temperatures of decomposition were a mean 219 K from the published ones (42% of the absolute temperature; +162 K with its sign), or 120 K (23%; +40 K) if their carbon can become graphite, against 85 K for guessing their median. Many of the published ones are only upper bounds, and one is disputed. On the old cases, which are no test of the changes, it grew the metal in 19 of the 24 that did (RPBE in 4, and rev-vdW-DF2 in 2 if every adsorbate crowds every other), and wrongly in 3 of the 11 that didn't. It was off by 78 K (16%; +58 K) in 18 lowest reported temperatures of growth, against 47 K for guessing, and by 267 K (50%; +255 K) in 8 of decomposition, or 126 K (24%; +37 K) with graphite, against 86 K. Temperatures outside 50 to 650 °C count as those ends, and without graphite 9 of the 15 precursors didn't decompose below 650 °C. Most of the processes that grew the metal burn the ligands of Ru, Rh or Ir, and none confirms the model's growth from a chloride, or of a silicide or an aluminide.", "Against the tabulated enthalpies of 26 whole reactions of 12 precursors (halides, carbonyls and RuO₄), for each molecule of precursor, the mean absolute error was 1.57 eV (47% of the mean size) in rev-vdW-DF2, 1.59 (47%) in r²SCAN+rVV10, 1.94 (57%) in optB88-vdW and 1.76 (52%) in RPBE. Every one was too far uphill in every method, so the methods' spread doesn't show this error. VASP repeated three of them in all but RPBE, and was a further 0.05 to 0.36 eV uphill (2% to 13% of the error). In rev-vdW-DF2, 93 differences between them of over 0.3 eV (5.1 on average) were 15% off, and 95% had the right sign. So rev-vdW-DF2 missed our pass mark (0.5 eV and 15%). For 3 that burn two precursors' ligands, the mean absolute error was 5.53 eV (8.9% of the mean size) in rev-vdW-DF2, 4.46 (7.1%) in r²SCAN+rVV10, 5.67 (9.1%) in optB88-vdW and 4.88 (7.8%) in RPBE. So rev-vdW-DF2 missed our pass mark (the same).", "Against 15 barriers of small molecules on Ru, Rh, Ir and NiAl, derived from measurements (three are those of functionals that match molecular beams, one of them RPBE), the mean absolute error was 0.41 eV (46% of the mean size) in rev-vdW-DF2, 0.50 (55%) in r²SCAN+rVV10, 0.35 (39%) in optB88-vdW and 0.16 (18%) in RPBE. On average rev-vdW-DF2 put the 7 from the gas 0.56 eV (77%) too low, the 5 splittings on the surface 0.29 eV (31%) too low and the 3 recombinations 0.28 eV (22%) too high. In rev-vdW-DF2, 29 differences between them of over 0.2 eV (0.87 on average) were 58% off, and 86% had the right sign. So rev-vdW-DF2 missed our pass mark (0.2 eV and 25%, with differences under 50% off and 85% right in sign). RPBE met it. Trends between faces are barely tested. No measured case had a halogen, a precursor or a large ligand, or was on Mo or a silicide.", "Against 9 binding energies of H, O and small molecules on Ru, Rh and Ir, derived from measurements, the mean absolute error was 0.33 eV (29% of the mean size) in rev-vdW-DF2, 0.49 (43%) in r²SCAN+rVV10, 0.33 (29%) in optB88-vdW and 0.29 (25%) in RPBE. In rev-vdW-DF2, all of them were too strong. RPBE's error is mostly that of NH₃ and two alkanes, which it binds too weakly or not at all. In rev-vdW-DF2, 7 differences between them of over 0.2 eV (0.61 on average) were 25% off, and 100% had the right sign. So rev-vdW-DF2 missed our pass mark (0.2 eV and 25%, with differences under 50% off and 85% right in sign). Trends between faces are barely tested. No measured case had a halogen, a precursor or a large ligand, or was on Mo or a compound."], "this_network": {"fragments": 69, "steps": {"with a saddle": 93, "with no saddle on their lowest proposed path": 3, "with an estimated top": 1, "dropped, since a fragment of theirs falls apart by itself": 2}, "layers": 14}, "how_steps_are_given": "Each functional's list is the reaction energy and the barrier (electronic, in eV), and log10 of the rate constant per second at 200, 300 and 400 °C. All are for the bare face, and count from reactants that lie apart, so crowding changes them. A rate is the constant times each reactant's coverage, and a landing's is for one site at its dose's pressure. The bonds and the prefactor are rev-vdW-DF2's, and the prefactor goes with the electronic barrier at 300 °C. The lists of fastest steps rank only scissions, chosen transfers and desorption, and not additions or most other reverse steps, which may be faster.", "cycle": {"simulation": "rev-vdW-DF2's at 400 °C", "outcome": "no growth of Ir, with solid SiC favoured", "route": "A closed route for one unit of film, which doesn't run at any useful rate. It's pieced together from the commonest steps in any of that simulation's cycles, with a preference for taking up a co-reactant and for ordinary by-products. On balance this route takes up no SiH4.", "net": {"reaction": "Ir(C2H4)2(acac)(g) → Ir(s) + 2 CH2CO(g) + 2 C2H4(g) + 1/2 C2H2(g) + H2(g)", "electronic energy, and free energy at 200, 300 and 400 °C with each gas at 1 bar, in eV": {"rev-vdW-DF2": [4.17, 0.2, -0.51, -1.21], "r²SCAN+rVV10": [4.64, 0.67, -0.04, -0.74], "optB88-vdW": [4.16, 0.19, -0.52, -1.22], "RPBE": [3.35, -0.62, -1.33, -2.03]}, "agreement": "The functionals agree on the sign at 300 °C, where they differ by up to 1.29 eV, or 215% of its mean size.", "by_other_methods": {"about": "Enthalpy at 298 K, partly from measurement. The gases and the solid's free atoms are in each method, in Gaussians, with rev-vdW-DF2's vibrations. The atoms condense by their elements' measured enthalpies of sublimation (CRC Handbook, 2000), and a compound forms from its elements in rev-vdW-DF2. It has no spin–orbit coupling, whose lowering of a heavy atom would put deposition further downhill. No rate or simulation uses it. Against the tabulated enthalpies of 12 reductions of gaseous halides and oxides by H₂, the mean absolute error was 0.46 eV (20% of the mean size) in ωB97M-V, 0.55 (23%) in ωB97M(2) and 0.35 (15%) in CCSD(T). So ωB97M-V missed our pass mark (0.5 eV and 15%). On the 26 reactions by which the slabs' methods were checked, the mean absolute error was 0.72 eV (21% of the mean size) in ωB97M-V, 0.85 (25%) in ωB97M(2) and 0.32 (9.4%) in CCSD(T). On the 3 that burn ligands, the mean absolute error was 1.68 eV (2.7% of the mean size) in ωB97M-V, 1.68 (2.7%) in ωB97M(2) and 0.32 (2.1%) in CCSD(T) (on the 1 that gave a value). No scored case had Rh or Ir.", "enthalpy_at_25_°C_eV": {"CCSD(T)": 3.93, "ωB97M-V": 3.67, "ωB97M(2)": 4.42}}}, "doses": [{"dose": "Ir(C2H4)2(acac)", "sum": "Ir(C2H4)2(acac)(g) → Ir(s) + 2 CH2CO(g) + 2 C2H4(g) + 1/2 C2H2(g) + H2(g)", "steps": [{"step": "Ir(C2H4)2(acac)(g) → Ir(C2H4)2(acac)*", "rev-vdW-DF2": [-3.2, 0.0, 3.6, 3.6, 3.6], "r²SCAN+rVV10": [-3.92, 0.0, 3.6, 3.6, 3.6], "optB88-vdW": [-3.1, 0.0, 3.6, 3.6, 3.6], "RPBE": [-0.46, 0.0, 1.6, 0.8, 0.2]}, {"step": "Ir(C2H4)2(acac)* → Ir(C2H4)2* + acac*", "note": "Its top is the highest of several saddles.", "rev-vdW-DF2": [-2.22, 0.04, 13.0, 13.1, 13.1], "r²SCAN+rVV10": [-2.28, 0.17, 12.3, 12.7, 13.0], "optB88-vdW": [-2.11, 0.0, 13.0, 13.1, 13.1], "RPBE": [-2.51, 0.0, 13.0, 13.1, 13.1], "bonds_at_the_saddle": "Ir–O 2.66 Å", "log10_prefactor": 13.5}, {"step": "acac* → CH3C(CH)O* + CH3CO*", "rev-vdW-DF2": [-0.55, 0.65, 6.5, 7.7, 8.5], "r²SCAN+rVV10": [-0.6, 0.68, 6.2, 7.4, 8.3], "optB88-vdW": [-0.56, 0.64, 6.7, 7.8, 8.6], "RPBE": [-0.72, 0.66, 6.5, 7.6, 8.5], "bonds_at_the_saddle": "C–C 2.10 Å", "log10_prefactor": 13.4}, {"step": "Ir(C2H4)2* → Ir(C2H4)* + C2H4*", "rev-vdW-DF2": [-0.76, 0.13, 11.2, 11.5, 11.7], "r²SCAN+rVV10": [-0.77, 0.11, 11.4, 11.7, 11.8], "optB88-vdW": [-0.78, 0.15, 11.0, 11.3, 11.5], "RPBE": [-0.96, 0.13, 11.2, 11.5, 11.7], "bonds_at_the_saddle": "Ir–C 2.31 Å", "log10_prefactor": 12.6}, {"step": "CH3C(CH)O* → CH3CO* + CH*", "rev-vdW-DF2": [-0.5, 1.0, 2.5, 4.3, 5.5], "r²SCAN+rVV10": [-0.59, 1.05, 2.0, 3.9, 5.2], "optB88-vdW": [-0.44, 1.09, 1.6, 3.5, 4.9], "RPBE": [-0.51, 1.11, 1.4, 3.4, 4.7], "bonds_at_the_saddle": "C–C 1.78 Å", "log10_prefactor": 13.1}, {"step": "Ir(C2H4)* → Ir* + C2H4*", "rev-vdW-DF2": [0.06, 0.67, 5.2, 6.5, 7.3], "r²SCAN+rVV10": [0.06, 0.67, 5.3, 6.5, 7.3], "optB88-vdW": [0.07, 0.67, 5.2, 6.5, 7.3], "RPBE": [0.22, 0.84, 3.5, 5.0, 6.1], "bonds_at_the_saddle": "Ir–C 3.08 Å", "log10_prefactor": 12.4}, {"step": "CH3CO* → CH2CO* + H*", "times": "2", "rev-vdW-DF2": [0.04, 1.0, 3.5, 5.1, 6.2], "r²SCAN+rVV10": [0.0, 0.93, 4.3, 5.7, 6.8], "optB88-vdW": [0.1, 1.11, 2.3, 4.1, 5.4], "RPBE": [0.13, 1.13, 2.2, 4.0, 5.3], "bonds_at_the_saddle": "C–H 1.49 Å", "log10_prefactor": 13.9}, {"step": "CH2CO* → CH2CO(g)", "times": "2", "rev-vdW-DF2": [2.22, 2.22, -6.1, -2.2, 0.6], "r²SCAN+rVV10": [2.44, 2.44, -8.5, -4.1, -1.1], "optB88-vdW": [2.17, 2.17, -5.6, -1.8, 0.9], "RPBE": [1.55, 1.55, 1.0, 3.7, 5.6], "log10_prefactor": 17.3}, {"step": "C2H4* → C2H4(g)", "times": "2", "rev-vdW-DF2": [2.01, 2.01, -4.3, -0.7, 1.8], "r²SCAN+rVV10": [2.26, 2.26, -7.0, -2.9, -0.1], "optB88-vdW": [1.94, 1.94, -3.6, -0.1, 2.3], "RPBE": [1.32, 1.32, 3.0, 5.3, 7.0], "log10_prefactor": 17.0}, {"step": "CH* → C* + H*", "rev-vdW-DF2": [0.05, 0.94, 4.4, 6.0, 7.1], "r²SCAN+rVV10": [-0.08, 0.89, 4.9, 6.4, 7.4], "optB88-vdW": [0.09, 0.99, 3.9, 5.5, 6.7], "RPBE": [0.12, 0.99, 3.9, 5.5, 6.7], "bonds_at_the_saddle": "C–H 1.51 Å", "log10_prefactor": 14.2}, {"step": "2 C* → C2*", "times": "1/2", "rev-vdW-DF2": [-0.08, 1.4, -1.5, 1.1, 2.9], "r²SCAN+rVV10": [0.02, 1.51, -2.7, 0.1, 2.1], "optB88-vdW": [-0.02, 1.4, -1.5, 1.1, 2.9], "RPBE": [0.0, 1.43, -1.9, 0.8, 2.6], "bonds_at_the_saddle": "C–C 2.25 Å", "log10_prefactor": 13.4}, {"step": "C2* + H* → CHC*", "times": "1/2", "rev-vdW-DF2": [-0.2, 0.87, 3.8, 5.4, 6.6], "r²SCAN+rVV10": [-0.09, 0.95, 2.9, 4.7, 6.0], "optB88-vdW": [-0.26, 0.87, 3.8, 5.4, 6.6], "RPBE": [-0.26, 0.87, 3.8, 5.4, 6.6], "bonds_at_the_saddle": "C–H 1.53 Å", "log10_prefactor": 13.1}, {"step": "CHC* + H* → C2H2*", "times": "1/2", "rev-vdW-DF2": [0.36, 0.86, 3.9, 5.5, 6.6], "r²SCAN+rVV10": [0.43, 0.92, 3.3, 5.0, 6.2], "optB88-vdW": [0.29, 0.86, 3.9, 5.5, 6.6], "RPBE": [0.38, 0.87, 3.8, 5.4, 6.6], "bonds_at_the_saddle": "C–H 1.50 Å", "log10_prefactor": 13.1}, {"step": "C2H2* → C2H2(g)", "times": "1/2", "rev-vdW-DF2": [3.42, 3.42, -18.4, -12.2, -7.8], "r²SCAN+rVV10": [3.82, 3.82, -22.6, -15.7, -10.8], "optB88-vdW": [3.21, 3.21, -16.2, -10.4, -6.3], "RPBE": [2.56, 2.56, -9.3, -4.6, -1.4], "log10_prefactor": 17.9}, {"step": "2 H* → H2*, with no saddle by assumption", "note": "Many starts of H2* fell apart as they relaxed on the learned potential PET-MAD, so the simulation lets it split and rejoin with no saddle, beside any path that has one. DFT didn't test that.", "reaction_energy_eV": {"rev-vdW-DF2": 1.48, "r²SCAN+rVV10": 1.76, "optB88-vdW": 1.35, "RPBE": 1.31}}, {"step": "H2* → H2(g)", "rev-vdW-DF2": [0.06, 0.06, 11.6, 11.6, 11.5], "r²SCAN+rVV10": [0.07, 0.07, 11.5, 11.5, 11.4], "optB88-vdW": [0.07, 0.07, 11.4, 11.4, 11.4], "RPBE": [-0.02, 0.0, 12.4, 12.2, 12.1], "log10_prefactor": 12.1}, {"step": "Ir* → Ir(s)", "reaction_energy_eV": {"rev-vdW-DF2": -0.52, "r²SCAN+rVV10": -0.51, "optB88-vdW": -0.49, "RPBE": -0.47}}]}]}, "competing_reactions": {"fastest_steps_of_each_reactant_and_ligand": {"Ir(C2H4)2(acac)*": [{"step": "Ir(C2H4)2(acac)* → Ir(C2H4)2* + acac*", "values": "as above"}, {"step": "Ir(C2H4)2(acac)* → Ir(C2H4)(acac)* + C2H4*", "note": "Its top is the highest of several saddles.", "rev-vdW-DF2": [-2.37, 0.22, 11.0, 11.5, 11.8], "r²SCAN+rVV10": [-2.45, 0.33, 9.9, 10.5, 11.0], "optB88-vdW": [-2.33, 0.14, 11.8, 12.2, 12.4], "RPBE": [-2.54, 0.0, 13.0, 13.1, 13.1], "bonds_at_the_saddle": "Ir–C 2.11 Å", "log10_prefactor": 13.4}, {"step": "Ir(C2H4)2(acac)* → Ir(CH3C(O)CC(CH3)O)(C2H4)2* + H*", "rev-vdW-DF2": [-1.66, 0.83, 6.0, 7.5, 8.5], "r²SCAN+rVV10": [-1.76, 0.93, 4.9, 6.6, 7.7], "optB88-vdW": [-1.49, 0.8, 6.4, 7.8, 8.8], "RPBE": [-1.42, 0.57, 8.8, 9.8, 10.5], "bonds_at_the_saddle": "C–H 1.52 Å", "log10_prefactor": 14.8}, {"step": "Ir(C2H4)2(acac)* → Ir(C2H4)2(acac)(g)", "rev-vdW-DF2": [3.2, 3.2, -14.2, -8.2, -4.0], "r²SCAN+rVV10": [3.92, 3.92, -21.9, -14.5, -9.4], "optB88-vdW": [3.1, 3.1, -13.1, -7.3, -3.2], "RPBE": [0.46, 0.46, 13.0, 13.1, 13.1], "log10_prefactor": 19.9}], "C2H4*": [{"step": "C2H4* → CH2CH* + H*", "rev-vdW-DF2": [-0.37, 0.27, 10.9, 11.2, 11.5], "r²SCAN+rVV10": [-0.5, 0.19, 11.7, 11.9, 12.0], "optB88-vdW": [-0.31, 0.34, 10.1, 10.6, 10.9], "RPBE": [-0.34, 0.3, 10.6, 11.0, 11.2], "bonds_at_the_saddle": "C–H 1.53 Å", "log10_prefactor": 13.6}, {"step": "C2H4* → 2 CH2*", "rev-vdW-DF2": [-0.19, 1.06, 2.4, 4.3, 5.7], "r²SCAN+rVV10": [-0.26, 1.05, 2.5, 4.4, 5.7], "optB88-vdW": [-0.18, 1.08, 2.1, 4.1, 5.5], "RPBE": [-0.22, 1.05, 2.5, 4.4, 5.7], "bonds_at_the_saddle": "C–C 2.05 Å", "log10_prefactor": 13.6}, {"step": "C2H4* → C2H4(g)", "values": "as above"}], "acac*": [{"step": "acac* → CH3C(O)CC(CH3)O* + H*", "rev-vdW-DF2": [-0.38, 0.55, 8.3, 9.2, 9.8], "r²SCAN+rVV10": [-0.44, 0.57, 8.1, 9.0, 9.7], "optB88-vdW": [-0.37, 0.57, 8.2, 9.1, 9.7], "RPBE": [-0.48, 0.51, 8.8, 9.6, 10.1], "bonds_at_the_saddle": "C–H 1.49 Å", "log10_prefactor": 14.1}, {"step": "acac* → CH3C(CH)O* + CH3CO*", "values": "as above"}]}, "the_precursor_alone": {"about": "One dose and purge of the precursor on the clean face at 400 °C, in rev-vdW-DF2's simulation.", "gases_given_off_less_taken_up_per_nm2": {"H2(g)": 12, "CO(g)": 3.4, "Ir(C2H4)2(acac)(g)": -1.7, "C2H4(g)": 0.52, "CH2CO(g)": 0.016, "C2H2(g)": 0.0058}, "left_on_each_nm2": {"C2*": 5.5}, "one_of_its_routes": "Ir(C2H4)2(acac)(g) → Ir(s) + 2 C2H4(g) + 2 CO(g) + 7/2 H2(g) + 3/2 C2*", "steps": [{"step": "Ir(C2H4)2(acac)(g) → Ir(C2H4)2(acac)*", "values": "as above"}, {"step": "Ir(C2H4)2(acac)* → Ir(C2H4)2* + acac*", "values": "as above"}, {"step": "acac* → CH3C(O)CC(CH3)O* + H*", "values": "as above"}, {"step": "CH3C(O)CC(CH3)O* → CH3C(O)CC(CH2)O* + H*", "rev-vdW-DF2": [-0.12, 0.86, 4.5, 5.8, 6.7], "r²SCAN+rVV10": [-0.32, 0.89, 4.1, 5.5, 6.5], "optB88-vdW": [0.01, 0.89, 4.2, 5.6, 6.6], "RPBE": [0.61, 1.15, 1.4, 3.2, 4.6], "bonds_at_the_saddle": "C–H 1.93 Å", "log10_prefactor": 13.4}, {"step": "CH3C(O)CC(CH2)O* → CH3C(O)CC(CH)O* + H*", "rev-vdW-DF2": [-0.3, 0.63, 7.4, 8.3, 9.0], "r²SCAN+rVV10": [-0.48, 0.54, 8.4, 9.1, 9.7], "optB88-vdW": [-0.16, 0.77, 5.9, 7.1, 8.0], "RPBE": [-0.13, 0.81, 5.5, 6.8, 7.7], "bonds_at_the_saddle": "C–H 1.43 Å", "log10_prefactor": 13.9}, {"step": "CH3C(O)CC(CH)O* → CH2C(O)CC(CH)O* + H*", "rev-vdW-DF2": [-0.44, 0.71, 6.0, 7.1, 7.9], "r²SCAN+rVV10": [-0.49, 0.65, 6.6, 7.6, 8.3], "optB88-vdW": [-0.41, 0.79, 5.1, 6.3, 7.2], "RPBE": [-0.4, 0.91, 3.8, 5.3, 6.3], "bonds_at_the_saddle": "C–H 1.37 Å", "log10_prefactor": 13.3}, {"step": "CH2C(O)CC(CH)O* → CH2C(O)CCO* + CH*", "rev-vdW-DF2": [-0.09, 1.33, 0.4, 2.8, 4.5], "r²SCAN+rVV10": [-0.07, 1.38, -0.2, 2.3, 4.1], "optB88-vdW": [-0.05, 1.35, 0.2, 2.6, 4.3], "RPBE": [-0.26, 1.31, 0.6, 3.0, 4.6], "bonds_at_the_saddle": "C–C 2.25 Å", "log10_prefactor": 14.5}, {"step": "Ir(C2H4)2* → Ir(C2H4)* + C2H4*", "values": "as above"}, {"step": "CH2C(O)CCO* → CHC(O)CCO* + H*", "rev-vdW-DF2": [-0.11, 0.64, 8.2, 9.2, 9.9], "r²SCAN+rVV10": [-0.22, 0.67, 7.8, 8.9, 9.6], "optB88-vdW": [-0.02, 0.67, 7.8, 8.9, 9.6], "RPBE": [-0.21, 0.47, 10.0, 10.7, 11.2], "bonds_at_the_saddle": "C–H 1.48 Å", "log10_prefactor": 14.8}, {"step": "CHC(O)CCO* → CHC(C)O* + CO*", "rev-vdW-DF2": [-1.73, 0.51, 8.3, 9.2, 9.9], "r²SCAN+rVV10": [-1.87, 0.59, 7.5, 8.5, 9.3], "optB88-vdW": [-1.75, 0.46, 8.8, 9.6, 10.2], "RPBE": [-2.02, 0.45, 9.0, 9.8, 10.3], "bonds_at_the_saddle": "C–C 1.93 Å", "log10_prefactor": 13.7}, {"step": "CHC(C)O* → CCO* + CH*", "rev-vdW-DF2": [-0.02, 0.92, 4.3, 5.9, 7.1], "r²SCAN+rVV10": [-0.06, 0.97, 3.8, 5.5, 6.7], "optB88-vdW": [0.04, 0.9, 4.4, 6.1, 7.2], "RPBE": [0.0, 0.91, 4.3, 5.9, 7.1], "bonds_at_the_saddle": "C–C 2.20 Å", "log10_prefactor": 14.0}, {"step": "Ir(C2H4)* → Ir* + C2H4*", "values": "as above"}, {"step": "C2H4* → C2H4(g)", "times": "2", "values": "as above"}, {"step": "CCO* → CO* + C*", "rev-vdW-DF2": [-1.06, 0.35, 9.6, 10.2, 10.7], "r²SCAN+rVV10": [-1.23, 0.32, 9.9, 10.5, 10.9], "optB88-vdW": [-1.14, 0.31, 10.0, 10.6, 11.0], "RPBE": [-1.28, 0.14, 11.8, 12.0, 12.2], "bonds_at_the_saddle": "C–C 1.76 Å", "log10_prefactor": 13.3}, {"step": "CO* → CO(g)", "times": "2", "rev-vdW-DF2": [2.45, 2.45, -9.7, -5.3, -2.3], "r²SCAN+rVV10": [2.71, 2.71, -12.5, -7.6, -4.2], "optB88-vdW": [2.4, 2.4, -9.1, -4.8, -1.9], "RPBE": [2.14, 2.14, -6.4, -2.6, 0.1], "log10_prefactor": 16.2}, {"step": "CH* → C* + H*", "times": "1/2", "values": "as above"}, {"step": "CH* + C* → CHC*", "times": "3/2", "rev-vdW-DF2": [-0.23, 1.12, 1.4, 3.5, 4.9], "r²SCAN+rVV10": [-0.16, 1.18, 0.8, 3.0, 4.5], "optB88-vdW": [-0.19, 1.12, 1.4, 3.4, 4.9], "RPBE": [-0.15, 1.17, 0.9, 3.0, 4.5], "bonds_at_the_saddle": "C–C 2.28 Å", "log10_prefactor": 13.3}, {"step": "CHC* → C2* + H*", "times": "3/2", "rev-vdW-DF2": [0.2, 1.07, 3.0, 4.9, 6.1], "r²SCAN+rVV10": [0.09, 1.04, 3.3, 5.1, 6.3], "optB88-vdW": [0.26, 1.13, 2.4, 4.3, 5.7], "RPBE": [0.26, 1.14, 2.4, 4.3, 5.6], "bonds_at_the_saddle": "C–H 1.53 Å", "log10_prefactor": 14.3}, {"step": "2 H* → H2*, with no saddle by assumption", "times": "7/2", "values": "as above"}, {"step": "H2* → H2(g)", "times": "7/2", "values": "as above"}, {"step": "Ir* → Ir(s)", "values": "as above"}]}, "by_thermodynamics": {"about": "Each reactant's most favourable overall reaction by itself or with the film, whatever its rate, among the calculated solids and this network's gases, by rev-vdW-DF2's free energy at 300 °C.", "Ir(C2H4)2(acac)": {"reaction": "Ir(C2H4)2(acac)(g) → Ir(s) + 17/4 C(s) + CO2(g) + 15/4 CH4(g)", "electronic energy, and free energy at 200, 300 and 400 °C with each gas at 1 bar, in eV": {"rev-vdW-DF2": [-4.35, -6.82, -7.28, -7.73], "r²SCAN+rVV10": [-4.37, -6.84, -7.31, -7.76], "optB88-vdW": [-4.28, -6.75, -7.21, -7.66], "RPBE": [-4.21, -6.68, -7.14, -7.59]}, "agreement": "The functionals agree on the sign at 300 °C, where they differ by up to 0.17 eV, or 2% of its mean size."}, "SiH4": {"reaction": "3 Ir(s) + SiH4(g) → Ir3Si(s) + 2 H2(g)", "electronic energy, and free energy at 200, 300 and 400 °C with each gas at 1 bar, in eV": {"rev-vdW-DF2": [-1.64, -2.15, -2.25, -2.35], "r²SCAN+rVV10": [-1.76, -2.28, -2.37, -2.47], "optB88-vdW": [-1.45, -1.97, -2.06, -2.16], "RPBE": [-1.46, -1.98, -2.08, -2.18]}, "agreement": "The functionals agree on the sign at 300 °C, where they differ by up to 0.31 eV, or 14% of its mean size."}}, "decomposition_in_the_gas": {"method": "Single points in Gaussian bases in our DFT code, on PBE0-D3(BJ) structures, for the single steps that a search with the learned potential OrbMol-v2 found likeliest. Saddles have transition-state theory's rates, and bonds that break without one a ceiling, from rejoining at every collision. The rates are for 10 Pa of the vapour in 100 Pa of N2, and are forward ones alone, so less is lost where the products rejoin. Surfaces, chains and routes of several steps aren't counted, and can be far faster. Against 5 measured rates of silanes' and aluminium alkyls' eliminations at high pressure, the rates were off by a mean factor of 18.1 in ωB97M-V, 19.8 in PBE0-D3(BJ) and 86.0 in r²SCAN-D4. As free-energy barriers, in ωB97M-V, 8 differences between them of over 0.2 eV (0.68 on average) were 29% off, and 100% had the right sign. So ωB97M-V missed our pass mark (tenfold, with differences under 50% off and 85% right in sign). No transition metal's rate was checked, nor the slowing at low pressure. These rates aren't in the simulation.", "Ir(C2H4)2(acac)": {"no_result": "It isn't given here."}, "SiH4": {"fastest_at_400_°C": "SiH4 → SiH2 + H2", "doubts": ["This molecule is one of the check's. At 837 °C and high pressure, ωB97M-V's rate for single molecules is 7.4 times too slow."], "log10 of the calculated channels' forward rate per second at 200, 300 and 400 °C": {"ωB97M-V": [-13.9, -9.4, -6.3], "PBE0-D3(BJ)": [-14.8, -10.2, -6.9], "r²SCAN-D4": [-15.2, -10.5, -7.2], "ωB97M(2)": [-14.9, -10.2, -7.0], "CCSD(T)": [-14.4, -9.8, -6.7]}}}}, "simulated_growth": {"about": "Simulated every 25 °C. Growth is the metal's atoms a nm² in the last cycle, and counts from 0.15. It's unlimited, as in chemical vapour deposition, if it's over 30 or if a dose of the precursor by itself still deposits over a quarter as much after 200 to 1,900 s of it, on the shared steps, which lack any traps or routes that this cycle's add. That deposit may then still be changing, by tenfold or more. What one reactant deposits otherwise is named at about that share, and etching is a net loss of the metal. Such rates assume an endless supply of gas. Self-limited growth needn't be saturated, since the cycle may clear the residues that stop a reactant by itself. A window is where growth is self-limited, the metal's share of the deposit is within 9 at.% of the film's, the precursor doesn't go on depositing with its residues, and no foreign solid is named. One is named only if it's favoured at the end of every dose (in unlimited growth, of the precursor's), among the elements and the incomplete set of compounds, nearly all binary, that were calculated. The face also has to hold over one atom a nm² of each of its foreign elements, even if only in whole ligands, so a solid may be favoured within a window too. Of several, the one that gains most for each of its atoms is named, though another may be more stable. All four functionals put every checked deposition from a halide, a carbonyl or RuO4 too far uphill, by about half of its enthalpy's mean size, so a lack of growth, or etching, may be false even where they agree.", "doubt": "In the model all sites are alike, and each fragment and top has the best place that was found, so on this face every site can act as the step's edge, and the terraces have no paths of their own. The precursor's carbon has no sink in the model's main runs, so any that stays shuts the face, and limits the growth by assumption. A lack of deposition by the precursor alone, or a window's upper end, is therefore no sign that it's stable. In the other limit, if its carbon can also become graphite with no barrier, which may be too easy, the precursor alone first goes on depositing at 200 °C in rev-vdW-DF2. Only bare C atoms and chains become graphite, so any other fragments can jam the face, and delay that by over 100 K.", "rev-vdW-DF2": {"outcomes": {"50 to 650 °C": "no growth of Ir, with solid SiC favoured"}, "°C": [100, 150, 200, 250, 300, 350, 400], "Ir in a cycle": [0, 0, 0, 0, 0, 0, 0], "Ir from the precursor alone, with no sink for its carbon": [0, 0, 0, 0, 0, 0, 0], "Ir from the precursor alone, if its residues can form solids, and its carbon graphite, with no barrier": [0, 0.017, 5.7, 8.9, 83, 1200, 8700], "C left in broken ligands by its first dose": [15, 15, 14, 12, 11, 11, 11], "at_400_°C_where_the_cycles_give_no_growth": {"left_on_each_nm2": {"Si*": 17, "C2*": 5.5}, "most_limiting_step": "None was found within a few cycles, but making C2H2* → C2H2(g) ten times faster both ways helps later. Over the last 20 of 200 more cycles the mean growth is 0.0067 with that haste, and 5.1e-05 without. No other step was followed so long."}}, "r²SCAN+rVV10": {"outcomes": {"50 to 650 °C": "no growth of Ir, with solid SiC favoured"}, "°C": [100, 150, 200, 250, 300, 350, 400], "Ir in a cycle": [0, 0, 0, 0, 0, 0, 0], "Ir from the precursor alone, with no sink for its carbon": [0, 0, 0, 0, 0, 0, 0], "Ir from the precursor alone, if its residues can form solids, and its carbon graphite, with no barrier": [0, 0, 0.027, 6.0, 8.1, 61, 810], "C left in broken ligands by its first dose": [15, 14, 15, 14, 12, 11, 11], "at_400_°C_where_the_cycles_give_no_growth": {"left_on_each_nm2": {"Si*": 17, "C2*": 6.2}, "most_limiting_step": "None was found within a few cycles, but making C2H2* → C2H2(g) ten times faster both ways helps later. Over the last 20 of 200 more cycles the mean growth is 0.0033 with that haste, and 0.0004 without. No other step was followed so long."}}, "optB88-vdW": {"outcomes": {"50 to 650 °C": "no growth of Ir, with solid SiC favoured"}, "°C": [100, 150, 200, 250, 300, 350, 400], "Ir in a cycle": [0, 0, 0, 0.007, 0.01, 0.02, 0.064], "Ir from the precursor alone, with no sink for its carbon": [0, 0, 0, 0.014, 0.017, 0.025, 0.064], "Ir from the precursor alone, if its residues can form solids, and its carbon graphite, with no barrier": [0, 0.005, 0.017, 9.7, 22, 330, 3900], "C left in broken ligands by its first dose": [16, 16, 15, 12, 11, 11, 11], "at_400_°C_where_the_cycles_give_no_growth": {"left_on_each_nm2": {"Si*": 17, "C2*": 5.5}, "most_limiting_step": "C2H2* → C2H2(g), in the dose and purge of Ir(C2H4)2(acac). Its barrier on the bare face is 3.21 eV. Made ten times faster both ways, it raises the growth a few cycles later from 0.064 to 0.26, the most of 21 tried that pile up no residue. Over the last 20 of 200 more cycles the mean growth is 0.26 with that haste, and 0.064 without."}}, "RPBE": {"outcomes": {"50 to 100 °C": "no growth of Ir, with solid Ir3Si4 favoured", "125 °C": "no growth of Ir, with solid Ir4Si5 favoured", "150 to 475 °C": "no growth of Ir, with solid Ir3Si4 favoured", "500 °C": "no growth of Ir, with solid Ir3Si5 favoured", "525 °C": "no growth of Ir, with solid Ir3Si4 favoured", "550 to 575 °C": "no growth of Ir, with solid Ir3Si5 favoured", "600 °C": "no growth of Ir, with solid Ir3Si4 favoured", "625 °C": "no growth of Ir, with solid Ir3Si5 favoured", "650 °C": "no growth of Ir, with solid Ir3Si4 favoured"}, "°C": [100, 150, 200, 250, 300, 350, 400], "Ir in a cycle": [0.015, 0.013, 0.011, 0.011, 0.011, 0.011, 0.012], "Ir from the precursor alone, with no sink for its carbon": [0.014, 0.013, 0.011, 0.011, 0.011, 0.011, 0.012], "Ir from the precursor alone, if its residues can form solids, and its carbon graphite, with no barrier": [0.015, 0.013, 0.016, 0.051, 0.23, 0.89, 2.3], "still_changing_in_the_last_cycle": "75 °C", "C left in broken ligands by its first dose": [7.2, 6.9, 5.2, 4.6, 3.9, 3.2, 3.3], "at_400_°C_where_the_cycles_give_no_growth": {"left_on_each_nm2": {"Si*": 16, "C2*": 4.3}, "most_limiting_step": "The face is still slowly filling with C, of which the doses remove less than they bring."}}, "rev-vdW-DF2, if every adsorbate crowds every other": {"50 to 275 °C": "no growth of Ir, with solid C favoured", "300 to 650 °C": "no growth of Ir, with solid IrSi favoured"}}, "one_simulated_cycle": {"about": "Cycle 100 of rev-vdW-DF2's simulation at 400 °C, on each nm². Only the largest amounts are given.", "doses": [{"dose": "Ir(C2H4)2(acac)", "gases_given_off_less_taken_up": {}, "left_after_its_purge": {"Si*": 17, "C2*": 5.5}}, {"dose": "SiH4", "gases_given_off_less_taken_up": {}, "left_after_its_purge": {"Si*": 17, "C2*": 5.5}}]}, "simulated_window_up_to_400_°C": {"rev-vdW-DF2": "none", "r²SCAN+rVV10": "none", "optB88-vdW": "none", "RPBE": "none", "agreement": "No functional has one.", "rev-vdW-DF2, if every adsorbate crowds every other": "none"}}